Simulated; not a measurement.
{"formula": "CeDyS3", "space_group": "Pnma", "property": "Bader charges", "method": {"name": "r²SCAN, with Bader's analysis of the density", "program": "our DFT code", "known_error": "In our tests on ten compounds of lanthanides with 4f in the core, our DFT code's charge on the lanthanide was 0.03 to 0.08 e higher than VASP's, and no other element's differed by more."}, "notes": ["A Bader charge is not an oxidation state: in a salt it's usually smaller, and in an alloy it also counts how the atoms share the space.", "Our own script averages the atoms' charges, and gives any maximum of the density on a bond between two like atoms of a non-metal or metalloid to those atoms.", "The remaining notes are on the crystal's structure and ground state.", "Dy is calculated as trivalent, with its 4f electrons held in the core, so their moment and levels are left out. Its PAW file is pslibrary's, regenerated with an added f projector that was set by agreement with VASP.", "r²SCAN leaves the 4f electron of trivalent Ce at the Fermi level, which can make an insulator a metal. A partly filled 4f shell has several states in r²SCAN, and a calculation can end in one that is up to 0.1 eV per atom above the lowest.", "Beside the open 4f shell of trivalent Ce, Eu or Yb, the gap in r²SCAN usually opens at the 4f levels, and was 4 to 8 times too narrow in our tests on five oxides.", "r²SCAN can choose the wrong magnetic order, or give one to a crystal that really has none."], "caution": "The crystal's structure or ground state is in some doubt; see the notes after the results.", "structure": {"cell": {"a": 7.414, "b": 4.011, "c": 15.393}, "sites": [["Ce", "4c", 0.1425, 0.25, 0.2007], ["Dy", "4c", 0.2688, 0.25, 0.9563], ["S", "4c", 0.0122, 0.25, 0.3959], ["S", "4c", 0.1507, 0.25, 0.784], ["S", "4c", 0.3735, 0.25, 0.5618]], "relaxed_in": "r²SCAN", "starting_structure": "a calculated one from the Materials Project"}, "values": {"mean_charges_e": {"Ce": 1.88, "Dy": 1.96, "S": -1.28}, "mean_basin_volumes_Å3": {"Ce": 19.5, "Dy": 15.6, "S": 26.5}}, "ground_state": {"method": "r²SCAN", "program": "our DFT code", "energy_above_hull_meV_per_atom": 3, "magnetic_order_without_the_4f_moments_of_Dy": "ferromagnetic", "kind_of_order_is_decided_in_this_method": false}, "notes_on_the_results": {"notes": ["The remaining notes are on the crystal's structure and ground state.", "The magnetic order is undecided, since the lowest states are too close to rank with confidence.", "The gap depends on the order: in r²SCAN and on the same k-points, another state, with opposed spins and no net moment, has a gap that is 0.06 eV wider.", "A distortion to a lower symmetry shifts atoms by up to 0.03 Å, which is averaged out in the structure that is given."]}, "run_times": {"this_property": ["Our DFT code, r²SCAN single point with Bader charges (40 atoms, 48 k-points, spin-polarised): 5.5 min on 16 vCPUs (AMD EPYC)."]}}